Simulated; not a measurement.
{"formula": "CsSrF3", "space_group": "Pm-3m", "property": "phonon spectrum", "method": {"name": "harmonic phonons by finite displacements in r²SCAN", "program": "Our DFT code for the forces and phonopy 4.13 for the interpolation, with our own scripts for the force constants and sums", "known_error": "In our tests of r²SCAN, 11 of 136 crystals with a measured structure had an imaginary mode, and in 7 crystals whose lowest mode was at 20i to 73i cm⁻¹, VASP's lay within 9 cm⁻¹ of it."}, "notes": ["The force constants are from frozen waves at 14 distinct wavevectors, on a superlattice that is at least 26 Å across.", "The LO–TO splitting is from Born charges and ε∞ found by perturbation theory in our DFT code with r²SCAN.", "The optical frequencies at Γ are without the shift of the longitudinal modes.", "The zone's boundary is listed only where a wave doubles the cell.", "The dispersion's lines are in the reciprocal axes of the conventional cell, and run from Γ up to the wave that doubles the primitive cell. A point with * is interpolated, which is least sure for the lowest branches, and can make a real mode imaginary. At ζ = 0 the longitudinal modes have their shift for that direction.", "A negative frequency is an imaginary one.", "The remaining notes are on the crystal's structure and ground state.", "The gap of a halide in r²SCAN is typically 25 to 35% too narrow, by our tests."], "caution": "Some of these results are doubtful; see the notes after them.", "structure": {"cell": {"a": 4.763}, "sites": [["Cs", "1a", 0, 0, 0], ["Sr", "1b", 0.5, 0.5, 0.5], ["F", "3c", 0, 0.5, 0.5]], "relaxed_in": "r²SCAN", "starting_structure": "a calculated one from the Materials Project"}, "values": {"has_imaginary_modes": true, "most_imaginary_frequency_cm-1": -57, "most_imaginary_at": "R", "highest_frequency_cm-1": 444, "optical_frequencies_at_gamma_cm-1": [42, 42, 42, 62, 62, 62, 119, 119, 119, 355, 355, 355], "highest_longitudinal_frequency_at_gamma_cm-1": 417, "frequencies_at_zone_boundary_cm-1": {"R": [-57, -57, -57, 38, 38, 38, 152, 152, 152, 187, 187, 187, 356, 356, 444], "M": [-51, 29, 29, 38, 80, 93, 93, 95, 95, 186, 196, 196, 354, 356, 429], "X": [36, 36, 46, 46, 66, 81, 90, 90, 107, 107, 128, 241, 355, 355, 406]}, "dispersion_cm-1": {"(ζ, 0, 0)": {"ζ = 0": [0, 0, 0, 42, 42, 62, 62, 62, 77, 119, 119, 181, 355, 355, 417], "ζ = 1/8*": [15, 15, 37, 42, 42, 65, 65, 65, 88, 118, 118, 188, 355, 355, 416], "ζ = 1/4": [27, 27, 44, 44, 55, 72, 74, 74, 110, 115, 115, 207, 355, 355, 413], "ζ = 3/8*": [34, 34, 46, 46, 63, 78, 84, 84, 111, 111, 124, 231, 355, 355, 408], "ζ = 1/2": [36, 36, 46, 46, 66, 81, 90, 90, 107, 107, 128, 241, 355, 355, 406]}, "(ζ, ζ, 0)": {"ζ = 0": [0, 0, 0, 42, 42, 62, 62, 62, 77, 119, 119, 181, 355, 355, 417], "ζ = 1/8*": [21, 29, 42, 43, 49, 60, 68, 76, 86, 117, 129, 189, 355, 356, 418], "ζ = 1/4": [31, 34, 34, 48, 54, 76, 80, 91, 111, 124, 156, 203, 355, 356, 420], "ζ = 3/8*": [-38, 30, 37, 38, 70, 88, 91, 94, 102, 162, 185, 207, 355, 356, 426], "ζ = 1/2": [-51, 29, 29, 38, 80, 93, 93, 95, 95, 186, 196, 196, 354, 356, 429]}, "(ζ, ζ, ζ)": {"ζ = 0": [0, 0, 0, 42, 42, 62, 62, 62, 77, 119, 119, 181, 355, 355, 417], "ζ = 1/8": [30, 30, 47, 50, 50, 53, 79, 79, 86, 128, 128, 190, 356, 356, 419], "ζ = 1/4": [18, 34, 34, 44, 44, 46, 115, 115, 124, 153, 153, 195, 356, 356, 428], "ζ = 3/8": [-47, -37, -37, 38, 38, 40, 142, 142, 152, 177, 177, 186, 356, 356, 440], "ζ = 1/2": [-57, -57, -57, 38, 38, 38, 152, 152, 152, 187, 187, 187, 356, 356, 444]}}, "density_of_states": {"bin_width_cm-1": 25, "percent_of_modes": [2, 22, 11, 8, 10, 8, 6, 4, 4, 1, 0, 0, 0, 0, 13, 0, 4, 3], "percent_imaginary": 4.4}, "mean_frequency_cm-1": null, "zero_point_energy_meV_per_atom": null, "vibrational_entropy_J_per_K_mol_atoms": null, "isochoric_heat_capacity_J_per_K_mol_atoms": null}, "ground_state": {"method": "r²SCAN", "program": "our DFT code", "energy_above_hull_meV_per_atom": 18, "magnetic_order": "none"}, "notes_on_the_results": {"notes": ["There are imaginary modes at 7 of the 14 wavevectors that were calculated. The lowest calculated mode is 57i cm⁻¹ at R. It has 100% of its kinetic energy on F. F moves furthest. So the crystal would distort at 0 K, unless zero-point motion prevents it. Heat can make such a structure stable, which harmonic phonons can't show.", "The sums over the modes don't count as values, since they need every mode to be real. With every imaginary mode, which is 4.4% of all, taken as a real one of the same size, the sums over the zone give a mean frequency of 149 cm⁻¹, a zero-point energy of 27.7 meV per atom, and at 298 K an entropy of 43.4 and a heat capacity of 23.3 J/(K·mol of atoms). The lowest gap in the spectrum runs from 241 to 354 cm⁻¹."]}, "run_times": {"this_property": ["Our DFT code, r²SCAN single point, 25 runs: from 6 s (5 atoms, 128 k-points) to 29 s (20 atoms, 32 k-points) on 4 vCPUs (AMD EPYC), summing to 8.9 min.", "Our DFT code, r²SCAN single point, 14 runs (40 atoms, 16 k-points): 15 to 20 s each on 16 vCPUs (AMD EPYC), summing to 4.2 min.", "Our DFT code, r²SCAN DFPT permittivity and Born charges with their ground state (5 atoms, 5×5×5 k-mesh, further k-points of its own for the field's response): 14 s on 4 vCPUs (AMD EPYC).", "phonopy, phonon spectrum and thermal properties from given force constants (5 atoms): 2 s on 4 vCPUs (Intel Xeon).", "phonopy, phonon density of states from given force constants (5 atoms): 3 s on 4 vCPUs (Intel Xeon).", "phonopy, phonon dispersion from given force constants (5 atoms): 1 s on 4 vCPUs (Intel Xeon).", "Together these used 1.7 vCPU-hours."]}}